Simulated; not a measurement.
{"formula": "Ni2RhPtSi2", "space_group": "P4mm", "property": "plasma frequency and Fermi velocity", "method": {"name": "r²SCAN", "program": "The DFT code and BoltzTraP2 26.3.1", "known_error": "In our tests on 28 metals, its plasma frequencies missed the measured ones by 13% in the median and were mostly too high, most of all in the magnets Fe and FeSn, at 1.7 and 2.6 times the measured."}, "notes": ["BoltzTraP2 interpolated the bands from 630 irreducible k-points. The sums over the Fermi surface are at 300 K, without spin–orbit coupling. The plasma frequency is Drude's, unscreened. All electrons are taken to have one mean free path λ, which isn't calculated. Correlations that make electrons heavier are left out."], "values": {"plasma_frequency_eV": 3.8, "rms_fermi_velocity_1e5_m_per_s": 4.45, "resistivity_times_mean_free_path_1e-16_ohm_m2": 15.9, "lowest_plasma_frequency_eV": 3.65, "highest_plasma_frequency_eV": 3.87, "resistivity_times_mean_free_path_along_best_axis_1e-16_ohm_m2": 15.6, "resistivity_times_mean_free_path_along_worst_axis_1e-16_ohm_m2": 16.1}, "structure": {"cell": {"a": 3.499, "c": 6.042}, "sites": [["Ni", "2c", 0.5, 0, 0], ["Rh", "1a", 0, 0, 0.3617], ["Pt", "1b", 0.5, 0.5, 0.6391], ["Si", "1a", 0, 0, 0.7497], ["Si", "1b", 0.5, 0.5, 0.2473]], "relaxed_in": "r²SCAN", "starting_structure": "a calculated one from the Open Quantum Materials Database"}, "ground_state": {"method": "r²SCAN", "program": "dft", "energy_above_hull_meV_per_atom": 0, "magnetic_order": "none"}, "notes_on_the_results": {"notes": ["The plasma frequency is 3.87 eV in the ab plane and 3.65 along c, with a root mean square of 3.80. On their own k-mesh, these sums have 0.34 states per eV and atom at the Fermi level.", "The resistivity times λ is 16.1 × 10⁻¹⁶ Ω m² in the ab plane and 15.6 along c, with a harmonic mean of 15.9."]}, "run_times": {"this_property": ["r²SCAN single point with band energies, 4 runs (6 atoms, 576 k-points): from 16 s (bands at 105 k-points) to 24 s (bands at 320 k-points) on 4 vCPUs (AMD EPYC), summing to 77 s.", "r²SCAN single point with band energies (6 atoms, 576 k-points, bands at 630 k-points): 13 s on 16 vCPUs (AMD EPYC).", "BoltzTraP2, band interpolation and Boltzmann transport, 3 runs (6 atoms, 3 bands): from 4 s (105 irreducible k-points) to 6 s (630 irreducible k-points) on 4 vCPUs (AMD EPYC), summing to 14 s.", "Together these used 9.5 vCPU-minutes."]}}